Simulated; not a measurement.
{"material": "amorphous SiO₂/largely crystalline HfO₂ with an oxide layer of 50% In and 50% Sn", "family": "dipole layers between amorphous silica and largely crystalline hafnia", "design": {"dopant": "Sn", "codopant": "In", "share": 50}, "added_cations_1e14_per_cm2": {"In": 3.63, "Sn": 3.63}, "method": "Learned potentials made this structure. NEP89 quenched the two films, and PET-MAD relaxed them, and then, with every mass set to 25 u, melted the middle of the stack at 5000 K, held it at 3200 K for 4.5 ps, cooled it to 1400 K in 9 ps and then to 100 K, and relaxed it. r²SCAN at 500 eV (PAW, Γ point, dipole correction) then relaxed it for up to 12 steps, towards 0.12 eV/Å. Atoms tagged 0 stayed where the potentials put them, and those tagged 2 moved as one body. The undoped stacks' and crystalline oxides' values were calculated beforehand in the DFT code, with the same PAW files. A threshold shift is the vacuum step of a blank, which is the same stack with a layer of HfO₂, less this stack's.", "check_against_measurements": "This method missed its check: for six elements, differences between mean shifts were 0.32 V off, where 0.25 was allowed and predicting no change gives 0.44. That supports a large change's direction, and not its size. The other quantities are unchecked. No measured shift was compared for In. No measured shift was compared for Sn.", "limits": "There is no silicon channel, gate metal or fixed charge, and the layer was put at the interface by hand. The potentials have no explicit long-range electrostatics. PET-MAD's energies favour large dipoles more than r²SCAN's do, so it probably exaggerates differences between layers. The slab's free faces can set its gap. The melt's height is fixed by an assumed volume for each oxide, which the added thickness mostly repeats.", "note": "This is one small glass. Its step scatters from glass to glass by 0.6 to 1.2 V, depending on the layer, so only the mean of many is a prediction. A state's shares are as the DFT code divides it among the atoms, and another division would give other shares.", "zero_of_the_shifts": "The blank only adds HfO₂ to HfO₂, which should shift nothing, yet its vacuum step lies 0.26 ± 0.05 V from that of the stack with no layer, for an unknown cause. So the zero of these shifts is unsure by about that much, and those from the blank were mostly more negative than the measured ones. This layer's mean shift is negative from the blank and positive from the stack with no layer, so the calculation doesn't show which way it moves a threshold.", "threshold_shift_of_all_cells_V": {"mean": -0.106, "standard_error": 0.069, "cells": 125, "mean_from_the_stack_with_no_layer": 0.149}, "r2SCAN": {"vacuum_step_hafnia_less_silica_eV": -0.553, "slab_gap_eV": 2.778, "highest_filled_state_shares": {"O": 0.95, "Si": 0.0, "Hf": 0.05, "In": 0.0, "Sn": 0.0}, "lowest_empty_state_shares": {"O": 0.58, "Si": 0.02, "Hf": 0.07, "In": 0.11, "Sn": 0.22}, "threshold_shift_V": -0.996, "largest_force_left_eV_per_angstrom": 0.105, "dopants": {"In": {"effective_coordination_number": 4.1, "oxygen_bond_angstrom": 2.091, "share_of_its_oxygens_on_Si": 0.44, "share_of_its_oxygens_on_Hf": 0.61}, "Sn": {"effective_coordination_number": 5.12, "oxygen_bond_angstrom": 2.039, "share_of_its_oxygens_on_Si": 0.28, "share_of_its_oxygens_on_Hf": 0.78}}, "Si_O_Si_bridges": 43, "oxygens_on_one_Si": 10, "O_O_bonds": 0}, "structure_from_the_learned_potentials": {"cell_angstrom": [10.5, 10.5, 29.0], "elements": "O O Si O O O O O O O Si O O O Si Si O O Si Si O O Si Si O O Si O Si Si O Si Si Si Si Si O Si Si O Si O Si O O O O O Si O O O O O O Si O O O O O O O Si O O Si O O O O O Hf O O Hf O O O O O Hf Hf Hf O Hf O O O O Hf O O O Hf O O Hf Hf O O O O O O O Hf O O O Hf Hf Hf O O O O O O O O Hf O O O Hf Hf Hf O Hf O Hf O O Hf O O O O Hf Hf Hf O O O O O O O In Sn In O O O O O O O O O In Sn In Sn Sn", "tags": "0101110100101101000010010111110001110000000001010000111101111101111110002112122122111122222122111122112112122111211221212211211212222112112212211111111111111111111111", "positions_angstrom": [[8.918, 8.432, 8.326], [5.081, 7.774, 19.841], [9.775, 1.052, 7.092], [7.806, 0.242, 10.648], [9.506, 8.89, 11.022], [1.394, 0.575, 14.002], [4.837, 8.443, 7.924], [9.698, 6.907, 12.723], [6.283, 1.078, 8.54], [0.777, 1.049, 6.505], [6.428, 8.172, 11.767], [5.702, 6.305, 5.496], [0.583, 0.548, 11.3], [4.943, 6.436, 9.884], [7.134, 6.383, 6.368], [1.599, 10.45, 12.486], [3.78, 4.45, 5.241], [2.109, 9.531, 5.38], [1.842, 8.138, 6.221], [5.511, 2.351, 7.894], [7.612, 8.488, 12.874], [2.535, 3.349, 7.194], [4.111, 5.93, 5.891], [8.559, 3.55, 10.404], [6.579, 3.515, 7.671], [4.68, 1.926, 14.096], [0.344, 1.5, 9.951], [3.193, 6.008, 11.727], [9.28, 8.466, 12.574], [8.751, 8.014, 9.853], [4.159, 5.885, 7.515], [8.142, 3.76, 7.393], [2.794, 3.078, 8.763], [9.368, 2.956, 14.841], [2.234, 4.727, 11.317], [9.782, 5.855, 11.472], [8.94, 2.442, 6.793], [2.239, 0.499, 6.078], [9.228, 8.556, 6.735], [8.087, 7.658, 5.966], [5.133, 6.892, 8.358], [8.111, 5.044, 6.368], [3.501, 2.99, 5.93], [4.367, 2.756, 8.963], [4.866, 2.257, 6.42], [9.871, 2.596, 10.657], [2.849, 6.98, 5.572], [5.17, 4.355, 11.823], [3.508, 9.333, 8.253], [3.264, 0.193, 7.359], [6.653, 6.576, 7.91], [2.259, 8.384, 7.79], [7.188, 7.968, 10.344], [0.722, 5.196, 11.5], [2.542, 3.538, 12.379], [4.273, 10.355, 11.123], [0.204, 7.961, 6.278], [2.476, 4.341, 9.75], [7.191, 2.733, 10.527], [5.743, 6.815, 12.301], [5.209, 9.207, 11.759], [9.724, 9.659, 13.554], [8.663, 4.085, 8.904], [6.665, 1.232, 10.16], [3.536, 9.751, 9.8], [9.494, 6.588, 10.054], [4.798, 5.861, 11.393], [1.776, 1.935, 9.356], [8.595, 6.904, 15.636], [9.102, 10.183, 6.483], [2.8, 1.732, 5.147], [9.939, 0.973, 8.712], [10.169, 7.891, 23.426], [3.462, 2.204, 19.171], [3.145, 5.051, 17.75], [6.669, 2.643, 23.428], [5.225, 1.103, 10.877], [1.422, 3.936, 23.8], [3.169, 1.168, 22.039], [1.554, 7.978, 19.168], [10.167, 9.142, 21.842], [3.169, 2.642, 23.426], [4.722, 9.268, 16.592], [6.66, 1.208, 15.075], [8.236, 5.339, 20.302], [4.554, 5.894, 16.489], [8.419, 1.497, 23.853], [3.169, 6.419, 22.041], [6.67, 6.418, 22.04], [8.417, 9.186, 23.8], [8.419, 5.306, 22.328], [8.414, 9.951, 20.137], [10.17, 6.42, 22.037], [1.418, 1.495, 23.851], [10.225, 9.182, 19.642], [8.423, 0.044, 15.742], [0.79, 8.591, 15.995], [9.97, 5.517, 19.279], [3.169, 7.892, 23.428], [4.918, 1.496, 23.852], [1.45, 10.392, 20.192], [3.448, 10.221, 18.293], [10.168, 1.169, 22.04], [3.396, 9.666, 15.132], [1.359, 5.176, 20.165], [4.92, 6.746, 23.852], [1.647, 7.223, 17.219], [6.668, 9.141, 21.844], [10.168, 3.893, 21.846], [9.504, 7.436, 19.029], [3.359, 8.746, 19.688], [10.421, 0.011, 15.863], [6.67, 7.891, 23.427], [4.84, 1.126, 16.54], [6.011, 9.809, 15.078], [4.915, 3.936, 23.801], [8.415, 3.938, 23.802], [8.707, 4.402, 18.142], [6.669, 1.169, 22.041], [6.511, 2.427, 18.995], [8.421, 6.745, 23.853], [4.919, 0.055, 22.328], [8.636, 4.705, 11.53], [1.218, 3.02, 18.363], [3.169, 3.892, 21.843], [3.019, 4.174, 19.536], [6.739, 4.33, 19.327], [1.418, 0.056, 22.325], [4.87, 4.845, 20.07], [4.919, 5.306, 22.328], [4.918, 9.186, 23.801], [8.417, 0.057, 22.328], [6.668, 3.891, 21.845], [6.176, 5.104, 17.505], [1.746, 1.06, 18.525], [1.417, 9.186, 23.799], [7.101, 1.143, 13.286], [6.193, 9.889, 18.008], [3.169, 9.14, 21.843], [10.169, 2.642, 23.428], [6.584, 9.047, 19.783], [1.418, 5.306, 22.328], [1.418, 6.746, 23.853], [2.554, 3.22, 15.322], [10.248, 2.1, 15.958], [1.799, 0.822, 16.578], [5.078, 10.39, 20.236], [9.643, 2.421, 13.389], [2.65, 6.591, 15.499], [8.051, 5.095, 16.308], [5.092, 1.163, 18.577], [8.866, 0.878, 12.326], [5.647, 7.534, 16.094], [0.533, 5.578, 17.431], [3.112, 0.382, 12.102], [3.592, 7.771, 17.619], [10.474, 10.385, 18.006], [7.798, 3.077, 15.364], [1.564, 8.824, 12.531], [10.02, 4.423, 15.226], [4.919, 4.886, 14.858], [2.154, 8.169, 14.318], [4.186, 3.743, 13.466], [7.497, 8.464, 15.214], [1.035, 3.788, 16.5], [3.091, 1.228, 15.127]]}, "structure_after_r2SCAN": {"cell_angstrom": [10.5, 10.5, 29.0], "elements": "O O Si O O O O O O O Si O O O Si Si O O Si Si O O Si Si O O Si O Si Si O Si Si Si Si Si O Si Si O Si O Si O O O O O Si O O O O O O Si O O O O O O O Si O O Si O O O O O Hf O O Hf O O O O O Hf Hf Hf O Hf O O O O Hf O O O Hf O O Hf Hf O O O O O O O Hf O O O Hf Hf Hf O O O O O O O O Hf O O O Hf Hf Hf O Hf O Hf O O Hf O O O O Hf Hf Hf O O O O O O O In Sn In O O O O O O O O O In Sn In Sn Sn", "tags": "0101110100101101000010010111110001110000000001010000111101111101111110002112122122111122222122111122112112122111211221212211211212222112112212211111111111111111111111", "positions_angstrom": [[8.918, 8.432, 8.326], [4.851, 7.508, 19.609], [9.775, 1.052, 7.092], [7.796, 0.151, 10.509], [9.423, 8.847, 11.063], [1.271, 0.498, 13.844], [4.837, 8.443, 7.924], [9.682, 6.828, 12.734], [6.283, 1.078, 8.54], [0.777, 1.049, 6.505], [6.364, 8.098, 11.765], [5.702, 6.305, 5.496], [0.546, 0.472, 11.199], [4.913, 6.407, 9.875], [7.134, 6.383, 6.368], [1.555, 10.358, 12.366], [3.78, 4.45, 5.241], [2.109, 9.531, 5.38], [1.842, 8.138, 6.221], [5.511, 2.351, 7.894], [7.555, 8.38, 12.868], [2.535, 3.349, 7.194], [4.111, 5.93, 5.891], [8.585, 3.508, 10.396], [6.579, 3.515, 7.671], [4.556, 1.797, 13.963], [0.364, 1.504, 9.924], [3.151, 5.985, 11.726], [9.206, 8.358, 12.597], [8.672, 8.021, 9.848], [4.159, 5.885, 7.515], [8.142, 3.76, 7.393], [2.794, 3.078, 8.763], [9.168, 2.775, 14.664], [2.181, 4.732, 11.256], [9.725, 5.825, 11.441], [8.94, 2.442, 6.793], [2.239, 0.499, 6.078], [9.228, 8.556, 6.735], [8.087, 7.658, 5.966], [5.133, 6.892, 8.358], [8.111, 5.044, 6.368], [3.501, 2.99, 5.93], [4.367, 2.756, 8.963], [4.866, 2.257, 6.42], [9.954, 2.648, 10.602], [2.849, 6.98, 5.572], [5.058, 4.266, 11.766], [3.508, 9.333, 8.253], [3.264, 0.193, 7.359], [6.653, 6.576, 7.91], [2.259, 8.384, 7.79], [7.106, 7.964, 10.322], [0.684, 5.236, 11.385], [2.416, 3.507, 12.289], [4.26, 10.306, 11.121], [0.204, 7.961, 6.278], [2.46, 4.364, 9.698], [7.236, 2.659, 10.544], [5.719, 6.717, 12.284], [5.138, 9.123, 11.769], [9.681, 9.533, 13.57], [8.663, 4.085, 8.904], [6.658, 1.19, 10.141], [3.517, 9.724, 9.797], [9.382, 6.584, 10.056], [4.753, 5.793, 11.371], [1.809, 1.914, 9.348], [8.42, 6.726, 15.6], [9.102, 10.183, 6.483], [2.8, 1.732, 5.147], [9.939, 0.973, 8.712], [9.941, 7.596, 23.205], [3.254, 1.962, 18.968], [2.944, 4.899, 17.595], [6.441, 2.348, 23.207], [5.226, 1.04, 10.865], [1.194, 3.642, 23.579], [2.941, 0.873, 21.818], [1.339, 7.708, 18.929], [9.939, 8.848, 21.621], [2.941, 2.347, 23.205], [4.507, 9.076, 16.406], [6.464, 1.026, 14.911], [8.019, 5.081, 20.084], [4.397, 5.73, 16.387], [8.191, 1.202, 23.632], [2.941, 6.124, 21.82], [6.442, 6.123, 21.819], [8.19, 8.891, 23.579], [8.191, 5.011, 22.106], [8.192, 9.673, 19.912], [9.942, 6.126, 21.816], [1.19, 1.2, 23.63], [10.002, 8.908, 19.421], [8.242, -0.168, 15.658], [0.651, 8.367, 15.767], [9.76, 5.244, 19.076], [2.941, 7.597, 23.206], [4.691, 1.201, 23.631], [1.238, 10.103, 19.98], [3.232, 9.986, 18.092], [9.94, 0.874, 21.819], [3.222, 9.482, 14.92], [1.143, 4.908, 19.96], [4.692, 6.451, 23.631], [1.458, 6.966, 16.995], [6.44, 8.846, 21.623], [9.94, 3.598, 21.625], [9.278, 7.166, 18.824], [3.131, 8.488, 19.48], [10.255, -0.208, 15.677], [6.442, 7.596, 23.206], [4.62, 0.927, 16.369], [5.825, 9.618, 14.923], [4.687, 3.642, 23.58], [8.188, 3.643, 23.581], [8.523, 4.108, 17.94], [6.441, 0.874, 21.819], [6.309, 2.155, 18.768], [8.193, 6.45, 23.632], [4.691, -0.239, 22.106], [8.61, 4.661, 11.526], [1.023, 2.781, 18.163], [2.941, 3.597, 21.621], [2.806, 3.927, 19.336], [6.533, 4.045, 19.165], [1.19, -0.239, 22.104], [4.663, 4.564, 19.872], [4.691, 5.011, 22.107], [4.69, 8.891, 23.58], [8.19, -0.238, 22.106], [6.441, 3.596, 21.623], [5.992, 4.896, 17.375], [1.533, 0.807, 18.337], [1.189, 8.892, 23.577], [7.004, 0.881, 13.153], [5.978, 9.663, 17.816], [2.941, 8.846, 21.622], [9.941, 2.347, 23.207], [6.368, 8.761, 19.571], [1.19, 5.012, 22.107], [1.19, 6.451, 23.631], [2.408, 3.046, 15.175], [10.056, 1.897, 15.755], [1.614, 0.634, 16.393], [4.85, 10.105, 20.025], [9.469, 2.289, 13.198], [2.507, 6.345, 15.276], [7.848, 4.892, 16.154], [4.876, 0.91, 18.408], [8.793, 0.676, 12.222], [5.52, 7.359, 16.022], [0.332, 5.329, 17.234], [3.072, 0.335, 12.061], [3.389, 7.559, 17.389], [10.292, 10.122, 17.798], [7.599, 2.858, 15.176], [1.5, 8.74, 12.357], [9.815, 4.234, 15.048], [4.841, 4.74, 14.754], [2.027, 7.942, 14.11], [4.039, 3.626, 13.4], [7.351, 8.325, 15.23], [0.826, 3.554, 16.31], [2.947, 1.053, 14.978]]}, "run_times": ["melt and quench of 2 cells with the learned potential PET-MAD, 64 runs (166 atoms): 2,500 to 6,075 s each on 4 vCPUs (AMD EPYC, Intel Xeon).", "r²SCAN relaxation, 127 runs (166 atoms): 131 to 1,155 s each on 16 vCPUs (AMD EPYC, Intel Xeon).", "HSE06 single point, 4 runs (166 atoms): 437 to 1,219 s each on 16 vCPUs (AMD EPYC, Intel Xeon)."]}